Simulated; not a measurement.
{"formula": "LaAs2P", "space_group": "Pm", "property": "lattice thermal conductivity", "of": {"temperature_K": 600}, "method": {"name": "the phonons' Boltzmann equation with three-phonon, four-phonon and isotope scattering but none by electrons, and wave-like tunnelling between branches, on forces from r²SCAN", "program": "The DFT code, phono3py 4.13 and FourPhonon 1.3, with our own scripts for the force constants", "known_error": "In our test of r²SCAN near 300 K on 44 crystals that are bonded in three dimensions, it lay typically 13% above single crystals' measured values and 50% above polycrystals', and one in ten was off by a factor of 2. None of those was a metal or a magnet, or held hydrogen."}, "notes": ["The crystal is taken as perfectly ordered, and any mixing of its elements on one kind of site, as in a solid solution, would usually lower the conductivity, and greatly if their masses differ widely.", "The conductivity is a mean over directions, for the perfect lattice as it is at 0 K, whether or not that survives to this temperature.", "The force constants were fitted to the forces in 250 randomly displaced supercells, without the long-range forces of Born charges, which need a gap.", "In r²SCAN the crystal has no gap, or one of under 0.1 eV. Heat that electrons carry, which is most of a good metal's, is left out, and so is their scattering of phonons. In our test, InAs, InSb and black phosphorus, whose calculated gaps are under 0.1 eV, came within 13% of their measured conductivities. Cu, TiC and θ-TaN came within 15% of the lattice's part in published calculations that have that scattering, but W was 4 times as high. Al was about 2 to 3.5 times as high as published even without it. TiN, HfN, TaC and NbC, which were checked for their high values, were 4 to 9 times as high as published lattice parts.", "The strongest bonds set the cubic forces' share, which says little of a loosely held atom.", "The carriers' medians are weighted by the heat that each mode carries, and that of the free path needn't be the product of the other two. These medians follow whichever modes still carry the heat, so more scattering can raise them.", "Branches are counted from the lowest at each wavevector.", "The phonons' mesh has 3,757 wavevectors, and a listed mode's share of the heat is that of all its equivalent wavevectors together. The modes nearest Γ also stand for the longer waves that the mesh misses, so their shares, and those of the lowest frequencies, depend on the mesh.", "Tunnelling between branches is in the conductivity, and is left out of the shares of the heat and of the medians.", "The grains' walls are taken to scatter every phonon. The values by axis within one grain include tunnelling.", "An element's sites are numbered in the order in which the structure lists them.", "The heat capacity and the diffusivity too are the vibrations' alone.", "The supercells' electrons are smeared by 0.2 eV, which weakens any anomaly that comes from the Fermi surface.", "Wavevectors q are in the reciprocal axes of the conventional cell."], "caution": "The crystal's structure or ground state is in some doubt; see the notes after the results.", "structure": {"cell": {"a": 4.241, "b": 4.035, "c": 5.927, "beta": 110.02}, "sites": [["La", "1a", 0, 0, 0], ["As", "1a", 0.2852, 0, 0.5716], ["As", "1b", 0.6301, 0.5, 0.5284], ["P", "1b", 0.5515, 0.5, 0.1267]], "relaxed_in": "r²SCAN", "starting_structure": "a calculated one from the Alexandria database"}, "values": {"conductivity_W_per_m_K": 2.6, "conductivity_by_axis_W_per_m_K": {"a": 2.2, "b": 3.5, "c": 2.4}, "principal_conductivities_W_per_m_K": [1.9, 2.5, 3.5], "isotopically_pure_conductivity_W_per_m_K": 2.6, "conductivity_in_100_nm_grains_W_per_m_K": 2.1, "conductivity_by_axis_within_one_100_nm_grain_W_per_m_K": {"a": 1.7, "b": 2.9, "c": 1.8}, "frequency_below_which_heat_is_carried_in_100_nm_grains_cm-1": {"50%": 68, "90%": 132}, "percent_of_heat_by_the_lowest_three_branches_in_100_nm_grains": 74, "lattice_thermal_diffusivity_mm2_per_s": 1.5, "isochoric_heat_capacity_MJ_per_m3_K": 1.71, "heat_carriers": {"median_free_path_nm": 15, "median_speed_km_per_s": 2.2, "median_lifetime_ps": 6.2, "percent_of_heat_capacity_that_carries_half_the_heat": 2.1}, "frequency_below_which_heat_is_carried_cm-1": {"50%": 58, "90%": 117}, "percent_of_heat_by_frequency_cm-1": {"0 to 20": 10, "20 to 40": 21, "40 to 60": 20, "60 to 80": 20, "80 to 100": 13, "100 to 120": 6, "120 to 140": 3, "140 to 160": 2, "over 160": 5}, "percent_of_heat_by_branch": {"1": 24, "2": 28, "3": 27, "4": 7, "5": 5, "6": 4, "7 to 12": 6}, "modes_that_carry_the_most_heat": [{"branch": 3, "at": "q = (1/17, 0, 0)", "equivalent_wavevectors": 2, "frequency_cm-1": 21, "speed_km_per_s": 4.2, "lifetime_ps": 62, "percent_of_heat": 1.8}, {"branch": 3, "at": "q = (0, 1/17, 0)", "equivalent_wavevectors": 2, "frequency_cm-1": 23, "speed_km_per_s": 4.7, "lifetime_ps": 39, "percent_of_heat": 1.5}, {"branch": 3, "at": "q = (0, 0, 1/13)", "equivalent_wavevectors": 2, "frequency_cm-1": 22, "speed_km_per_s": 4.8, "lifetime_ps": 38, "percent_of_heat": 1.3}, {"branch": 2, "at": "q = (0, 0, 1/13)", "equivalent_wavevectors": 2, "frequency_cm-1": 12, "speed_km_per_s": 2.5, "lifetime_ps": 130, "percent_of_heat": 1.3}, {"branch": 3, "at": "q = (0, 1/17, 1/13)", "equivalent_wavevectors": 4, "frequency_cm-1": 30, "speed_km_per_s": 4.5, "lifetime_ps": 20, "percent_of_heat": 1.2}, {"branch": 1, "at": "q = (1/17, 0, −1/13)", "equivalent_wavevectors": 2, "frequency_cm-1": 15, "speed_km_per_s": 2.6, "lifetime_ps": 92, "percent_of_heat": 1.1}, {"branch": 3, "at": "q = (1/17, 1/17, −1/13)", "equivalent_wavevectors": 4, "frequency_cm-1": 37, "speed_km_per_s": 4.7, "lifetime_ps": 15, "percent_of_heat": 0.9}, {"branch": 3, "at": "q = (1/17, 1/17, 0)", "equivalent_wavevectors": 4, "frequency_cm-1": 33, "speed_km_per_s": 4.6, "lifetime_ps": 15, "percent_of_heat": 0.9}], "heat_capacity_weighted_anharmonic_linewidth_percent_of_frequency": 2.7, "that_linewidth_without_four_phonon_scattering_percent": 1.6, "cubic_forces_at_classical_thermal_displacements_percent_of_harmonic": 26, "four_phonon_percent_of_heat_carrying_phonons_scattering": 11, "tunnelling_percent_of_conductivity": 2}, "ground_state": {"method": "r²SCAN", "program": "dft", "energy_above_hull_meV_per_atom": 43, "magnetic_order": "none"}, "notes_on_the_results": {"notes": ["The direction of the lowest principal value lies 26° from the normal to b and c.", "The conductivity would be 15% higher without four-phonon scattering, and 3% lower in the relaxation-time approximation.", "Our own correction for the longest sound waves, which phono3py's mesh samples poorly, gives 8% of the conductivity.", "By the fitted force constants, the lowest optical mode at Γ is 72 cm⁻¹, moving the atoms mostly along b, with 53% of its kinetic energy on As (29% on As1 and 24% on As2) and 41% on La; and the lowest mode of the waves that double the cell, at q = (0, 0, 1/2), is 51 cm⁻¹, moving the atoms mostly along b, with 66% of its kinetic energy on La, 19% on As (12% on As1) and 16% on P. A mode can be low because its atoms are heavy, so these shares needn't show which atom is held most loosely.", "A separate calculation of its harmonic spectrum, by frozen waves, found no imaginary mode at its own wavevectors.", "The remaining notes are on the crystal's structure and ground state.", "The ground state's bands, in r²SCAN, touch or overlap only slightly, and that functional can close a real gap."]}, "run_times": {"this_property": ["Drawing of randomly displaced supercells: 2 s on 4 vCPUs (AMD EPYC).", "r²SCAN single point, 222 runs: from 7 s (16 atoms, 54 k-points) to 71 s (32 atoms, 4×4×4 k-mesh) on 16 vCPUs, summing to 65 min.", "r²SCAN single point, 32 runs (16 atoms): from 18 s (36 k-points) to 29 s (48 k-points) on 4 vCPUs (AMD EPYC), summing to 13 min.", "phono3py and FourPhonon, phonon Boltzmann transport with three-phonon scattering and randomly sampled four-phonon processes, after a fit of force constants to given forces (4 atoms, 3,757 three-phonon q-points): 7.7 min on 16 vCPUs (AMD EPYC).", "Together these used 20 vCPU-hours."]}}